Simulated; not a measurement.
{"material": "amorphous SiO₂/largely crystalline HfO₂ with an oxide layer of 75% Sr and 25% Ta", "family": "dipole layers between amorphous silica and largely crystalline hafnia", "design": {"dopant": "Sr", "codopant": "Ta", "share": 25}, "added_cations_1e14_per_cm2": {"Sr": 5.44, "Ta": 1.81}, "method": "Learned potentials made this structure. NEP89 quenched the two films, and PET-MAD relaxed them, and then, with every mass set to 25 u, melted the middle of the stack at 5000 K, held it at 3200 K for 4.5 ps, cooled it to 1400 K in 9 ps and then to 100 K, and relaxed it. r²SCAN at 500 eV (PAW, Γ point, dipole correction) then relaxed it for up to 12 steps, towards 0.12 eV/Å. Atoms tagged 0 stayed where the potentials put them, and those tagged 2 moved as one body. The undoped stacks' and crystalline oxides' values were calculated beforehand in the DFT code, with the same PAW files. A threshold shift is the vacuum step of a blank, which is the same stack with a layer of HfO₂, less this stack's.", "check_against_measurements": "This method missed its check: for six elements, differences between mean shifts were 0.32 V off, where 0.25 was allowed and predicting no change gives 0.44. That supports a large change's direction, and not its size. The other quantities are unchecked. Measured with Sr alone, in other stacks: the most negative of five caps of unknown dose (Kirsch et al., Applied Physics Letters, 2008), whose shifts were 0.25 to 0.6 V in size (Sivasubramani et al., VLSI Symposium 2007).", "limits": "There is no silicon channel, gate metal or fixed charge, and the layer was put at the interface by hand. The potentials have no explicit long-range electrostatics. PET-MAD's energies favour large dipoles more than r²SCAN's do, so it probably exaggerates differences between layers. The slab's free faces can set its gap. The melt's height is fixed by an assumed volume for each oxide, which the added thickness mostly repeats.", "note": "This is one small glass. Its step scatters from glass to glass by 0.6 to 1.2 V, depending on the layer, so only the mean of many is a prediction. A state's shares are as the DFT code divides it among the atoms, and another division would give other shares.", "zero_of_the_shifts": "The blank only adds HfO₂ to HfO₂, which should shift nothing, yet its vacuum step lies 0.26 ± 0.05 V from that of the stack with no layer, for an unknown cause. So the zero of these shifts is unsure by about that much, and those from the blank were mostly more negative than the measured ones.", "threshold_shift_of_all_cells_V": {"mean": -0.908, "standard_error": 0.078, "cells": 128, "mean_from_the_stack_with_no_layer": -0.643}, "r2SCAN": {"vacuum_step_hafnia_less_silica_eV": -1.183, "slab_gap_eV": 3.943, "highest_filled_state_shares": {"O": 0.95, "Si": 0.04, "Hf": 0.0, "Sr": 0.01, "Ta": 0.0}, "lowest_empty_state_shares": {"O": 0.42, "Si": 0.0, "Hf": 0.56, "Sr": 0.0, "Ta": 0.01}, "threshold_shift_V": -0.2, "largest_force_left_eV_per_angstrom": 0.109, "dopants": {"Sr": {"effective_coordination_number": 5.38, "oxygen_bond_angstrom": 2.539, "share_of_its_oxygens_on_Si": 0.43, "share_of_its_oxygens_on_Hf": 0.57}, "Ta": {"effective_coordination_number": 4.77, "oxygen_bond_angstrom": 1.916, "share_of_its_oxygens_on_Si": 0.1, "share_of_its_oxygens_on_Hf": 0.8}}, "Si_O_Si_bridges": 43, "oxygens_on_one_Si": 10, "O_O_bonds": 0}, "structure_from_the_learned_potentials": {"cell_angstrom": [10.5, 10.5, 29.0], "elements": "O O O O O O O O Si O Si O O O Si O Si O O Si O Si O O Si Si Si O O O Si O O O Si O Si O O O Si O O O O O O O O Si Si Si Si O Si O O O O Si O O Si O Si O Si O O O Si Si Hf O O Hf Hf O O O O Hf O O O O O Hf O Hf O O O O Hf O O Hf O Hf O Hf O O O O O O Hf O O O O Hf Hf Hf O Hf O O Hf O O O Hf O Hf O O O Hf Hf O O Hf O Hf O O O Hf O Hf O Sr Sr Sr O O Sr O Ta Ta O O Sr O O O O O Sr O", "tags": "0010101011011011001010000001111001010101011010001010001011110011101010112121222212122121111211212112121222112222121121221121221221221121111212111111111111111111111", "positions_angstrom": [[5.346, 7.885, 5.369], [6.791, 5.822, 5.77], [3.397, 0.036, 10.87], [0.037, 2.566, 6.585], [9.536, 7.526, 10.702], [3.437, 4.273, 8.004], [8.676, 5.646, 12.496], [1.665, 0.792, 5.617], [3.548, 8.928, 11.161], [0.755, 1.142, 13.192], [1.586, 2.216, 6.379], [7.648, 5.51, 10.009], [8.61, 1.409, 13.691], [2.336, 8.826, 7.116], [7.097, 10.172, 9.158], [1.766, 3.48, 9.812], [7.77, 0.373, 6.218], [4.191, 5.452, 5.746], [4.951, 1.68, 12.116], [1.474, 7.513, 7.592], [5.927, 0.473, 9.956], [8.383, 5.905, 6.039], [7.542, 0.557, 7.814], [5.347, 9.317, 7.566], [9.937, 8.491, 5.829], [5.214, 8.133, 8.68], [2.143, 9.734, 5.754], [0.177, 3.301, 11.851], [4.46, 8.678, 12.42], [4.057, 8.351, 9.719], [0.412, 9.594, 15.989], [5.153, 6.782, 7.765], [8.458, 3.424, 7.905], [2.699, 2.966, 12.657], [2.932, 2.97, 8.819], [2.096, 8.146, 11.42], [5.375, 6.476, 6.168], [10.245, 6.0, 15.622], [8.534, 5.994, 7.664], [3.575, 6.009, 10.958], [9.028, 3.075, 6.407], [4.122, 1.984, 14.57], [9.925, 4.561, 9.562], [8.937, 9.77, 5.919], [1.047, 5.68, 11.261], [9.098, 7.178, 5.293], [3.725, 9.862, 5.313], [1.899, 6.135, 6.812], [8.418, 10.078, 10.12], [8.52, 4.809, 8.775], [8.714, 8.89, 11.177], [2.922, 4.879, 6.573], [5.168, 9.394, 5.937], [10.449, 7.977, 7.284], [9.798, 0.396, 13.399], [0.84, 8.941, 5.05], [6.708, 8.551, 9.235], [0.442, 0.375, 16.964], [9.584, 9.653, 12.332], [1.129, 2.751, 13.068], [6.382, 10.398, 5.504], [2.355, 1.893, 7.766], [2.207, 6.677, 10.593], [4.116, 2.305, 9.67], [4.267, 2.784, 13.131], [8.192, 1.866, 5.71], [4.607, 1.112, 10.629], [2.261, 3.598, 5.782], [1.689, 7.081, 9.113], [8.988, 4.465, 5.555], [0.596, 4.243, 10.598], [8.272, 6.492, 11.21], [3.859, 2.417, 23.524], [8.236, 4.588, 16.116], [2.57, 4.17, 23.895], [10.487, 8.481, 18.821], [1.194, 4.169, 22.425], [0.072, 9.42, 22.128], [7.851, 5.913, 21.934], [7.846, 9.414, 21.933], [5.856, 9.923, 15.615], [3.856, 9.417, 23.525], [3.43, 1.785, 17.437], [5.325, 5.918, 22.127], [5.01, 7.668, 23.946], [7.156, 5.778, 18.128], [2.598, 9.418, 21.942], [8.701, 6.498, 16.676], [9.48, 6.733, 18.704], [1.316, 4.712, 16.003], [3.365, 4.273, 15.858], [7.816, 7.666, 23.886], [3.723, 4.659, 19.601], [1.828, 9.092, 15.421], [1.193, 7.67, 22.426], [1.157, 7.688, 20.292], [2.565, 0.668, 23.896], [2.11, 5.779, 19.729], [4.972, 9.732, 19.206], [3.862, 5.917, 23.523], [1.067, 4.313, 20.372], [6.445, 4.169, 22.42], [6.664, 7.408, 20.233], [10.256, 7.67, 23.95], [5.012, 4.168, 23.947], [2.568, 7.67, 23.898], [1.88, 6.058, 17.66], [8.719, 3.856, 19.296], [9.104, 9.417, 23.517], [2.602, 5.921, 21.941], [0.074, 2.42, 22.129], [5.32, 9.42, 22.13], [2.052, 8.793, 18.095], [9.106, 2.419, 23.518], [7.266, 3.658, 17.526], [1.342, 1.599, 18.24], [5.008, 0.669, 23.949], [6.964, 9.349, 19.595], [7.814, 0.67, 23.882], [10.255, 0.669, 23.946], [2.769, 7.481, 16.453], [10.06, 8.428, 16.785], [7.817, 4.171, 23.895], [4.711, 7.09, 17.456], [6.438, 0.67, 22.417], [7.848, 2.427, 21.934], [3.189, 9.202, 19.749], [0.077, 5.921, 22.133], [10.259, 4.167, 23.948], [5.292, 3.892, 17.819], [1.191, 0.669, 22.424], [9.106, 5.917, 23.52], [7.84, 1.79, 18.067], [7.294, 7.241, 15.414], [6.44, 7.669, 22.416], [10.421, 1.412, 19.603], [5.17, 5.931, 19.187], [7.128, 8.737, 17.685], [3.795, 7.231, 19.925], [2.6, 2.416, 21.943], [8.172, 5.655, 19.909], [5.322, 2.42, 22.129], [8.601, 1.916, 19.896], [4.322, 7.916, 15.18], [4.247, 6.3, 13.225], [7.868, 0.562, 15.994], [7.733, 3.739, 13.777], [0.998, 3.338, 17.413], [5.217, 4.046, 13.291], [4.34, 2.282, 19.815], [0.791, 3.572, 14.4], [5.926, 8.194, 16.27], [4.44, 2.876, 16.32], [9.01, 9.59, 19.406], [7.474, 7.903, 11.715], [0.206, 6.947, 13.348], [2.443, 0.616, 19.721], [6.421, 4.528, 20.288], [6.387, 2.625, 15.92], [2.175, 6.366, 14.906], [6.83, 0.781, 20.34], [3.855, 10.106, 14.193], [9.915, 9.954, 14.759]]}, "structure_after_r2SCAN": {"cell_angstrom": [10.5, 10.5, 29.0], "elements": "O O O O O O O O Si O Si O O O Si O Si O O Si O Si O O Si Si Si O O O Si O O O Si O Si O O O Si O O O O O O O O Si Si Si Si O Si O O O O Si O O Si O Si O Si O O O Si Si Hf O O Hf Hf O O O O Hf O O O O O Hf O Hf O O O O Hf O O Hf O Hf O Hf O O O O O O Hf O O O O Hf Hf Hf O Hf O O Hf O O O Hf O Hf O O O Hf Hf O O Hf O Hf O O O Hf O Hf O Sr Sr Sr O O Sr O Ta Ta O O Sr O O O O O Sr O", "tags": "0010101011011011001010000001111001010101011010001010001011110011101010112121222212122121111211212112121222112222121121221121221221221121111212111111111111111111111", "positions_angstrom": [[5.346, 7.885, 5.369], [6.791, 5.822, 5.77], [3.392, 0.014, 10.854], [0.037, 2.566, 6.585], [9.534, 7.482, 10.6], [3.437, 4.273, 8.004], [8.778, 5.595, 12.456], [1.665, 0.792, 5.617], [3.552, 8.905, 11.137], [0.871, 1.036, 13.094], [1.586, 2.216, 6.379], [7.637, 5.481, 10.009], [8.743, 1.301, 13.664], [2.336, 8.826, 7.116], [7.101, 10.151, 9.147], [1.756, 3.471, 9.789], [7.77, 0.373, 6.218], [4.191, 5.452, 5.746], [5.03, 1.605, 12.08], [1.474, 7.513, 7.592], [5.912, 0.445, 9.908], [8.383, 5.905, 6.039], [7.542, 0.557, 7.814], [5.347, 9.317, 7.566], [9.937, 8.491, 5.829], [5.214, 8.133, 8.68], [2.143, 9.734, 5.754], [0.243, 3.25, 11.849], [4.506, 8.627, 12.354], [4.033, 8.345, 9.685], [0.576, 9.463, 15.925], [5.153, 6.782, 7.765], [8.458, 3.424, 7.905], [2.801, 2.89, 12.626], [2.932, 2.97, 8.819], [2.123, 8.096, 11.419], [5.375, 6.476, 6.168], [10.419, 5.889, 15.564], [8.534, 5.994, 7.664], [3.6, 5.965, 10.882], [9.028, 3.075, 6.407], [4.248, 1.873, 14.538], [9.913, 4.547, 9.586], [8.937, 9.77, 5.919], [1.074, 5.653, 11.25], [9.098, 7.178, 5.293], [3.725, 9.862, 5.313], [1.899, 6.135, 6.812], [8.408, 10.054, 10.126], [8.52, 4.809, 8.775], [8.741, 8.836, 11.142], [2.922, 4.879, 6.573], [5.168, 9.394, 5.937], [10.449, 7.977, 7.284], [9.923, 0.291, 13.343], [0.84, 8.941, 5.05], [6.708, 8.528, 9.235], [0.643, 0.227, 16.919], [9.661, 9.561, 12.281], [1.23, 2.649, 13.017], [6.382, 10.398, 5.504], [2.355, 1.893, 7.766], [2.226, 6.642, 10.566], [4.108, 2.297, 9.674], [4.365, 2.691, 13.116], [8.192, 1.866, 5.71], [4.608, 1.081, 10.602], [2.261, 3.598, 5.782], [1.677, 7.081, 9.111], [8.988, 4.465, 5.555], [0.603, 4.222, 10.601], [8.319, 6.448, 11.192], [4.046, 2.319, 23.472], [8.431, 4.462, 16.071], [2.757, 4.072, 23.842], [10.656, 8.379, 18.755], [1.38, 4.071, 22.372], [0.258, 9.322, 22.076], [8.038, 5.815, 21.882], [8.033, 9.316, 21.881], [6.027, 9.784, 15.536], [4.043, 9.319, 23.473], [3.599, 1.684, 17.402], [5.511, 5.82, 22.075], [5.197, 7.57, 23.894], [7.349, 5.669, 18.079], [2.784, 9.32, 21.89], [8.887, 6.377, 16.63], [9.685, 6.616, 18.651], [1.47, 4.583, 15.938], [3.523, 4.167, 15.81], [8.002, 7.568, 23.834], [3.9, 4.542, 19.547], [1.971, 8.927, 15.338], [1.38, 7.572, 22.374], [1.345, 7.611, 20.231], [2.752, 0.57, 23.844], [2.292, 5.671, 19.66], [5.125, 9.606, 19.183], [4.048, 5.819, 23.47], [1.253, 4.214, 20.318], [6.632, 4.071, 22.367], [6.854, 7.302, 20.178], [10.443, 7.572, 23.898], [5.199, 4.07, 23.895], [2.754, 7.572, 23.846], [2.062, 5.916, 17.589], [8.882, 3.751, 19.256], [9.291, 9.319, 23.465], [2.788, 5.823, 21.889], [0.261, 2.322, 22.076], [5.507, 9.322, 22.077], [2.234, 8.657, 18.016], [9.293, 2.321, 23.466], [7.441, 3.551, 17.473], [1.501, 1.488, 18.19], [5.194, 0.571, 23.897], [7.118, 9.239, 19.535], [8.001, 0.572, 23.83], [10.441, 0.571, 23.894], [2.952, 7.332, 16.379], [10.207, 8.314, 16.719], [8.004, 4.073, 23.843], [4.904, 6.954, 17.389], [6.624, 0.572, 22.365], [8.035, 2.329, 21.882], [3.333, 9.076, 19.694], [0.264, 5.823, 22.081], [10.446, 4.069, 23.896], [5.466, 3.799, 17.76], [1.378, 0.571, 22.372], [9.293, 5.819, 23.468], [8.012, 1.678, 18.011], [7.498, 7.118, 15.361], [6.627, 7.571, 22.364], [10.578, 1.298, 19.534], [5.351, 5.813, 19.139], [7.275, 8.652, 17.624], [3.971, 7.112, 19.858], [2.786, 2.318, 21.89], [8.36, 5.561, 19.858], [5.508, 2.322, 22.077], [8.763, 1.815, 19.835], [4.502, 7.771, 15.107], [4.382, 6.21, 13.118], [8.025, 0.448, 15.956], [7.875, 3.639, 13.73], [1.138, 3.205, 17.341], [5.321, 3.953, 13.272], [4.52, 2.162, 19.772], [0.906, 3.419, 14.378], [6.109, 8.059, 16.2], [4.601, 2.782, 16.284], [9.171, 9.468, 19.333], [7.521, 7.848, 11.72], [0.328, 6.92, 13.344], [2.594, 0.493, 19.674], [6.606, 4.436, 20.236], [6.548, 2.52, 15.871], [2.338, 6.234, 14.83], [6.999, 0.675, 20.282], [4.021, 9.995, 14.186], [10.085, 9.842, 14.694]]}, "run_times": ["melt and quench of 2 cells with the learned potential PET-MAD, 64 runs (163 atoms): 2,571 to 5,003 s each on 4 vCPUs (AMD EPYC, Intel Xeon).", "r²SCAN relaxation, 128 runs (163 atoms): 130 to 856 s each on 16 vCPUs (AMD EPYC, Intel Xeon).", "HSE06 single point, 4 runs (163 atoms): 419 to 709 s each on 16 vCPUs (AMD EPYC, Intel Xeon)."]}